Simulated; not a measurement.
{"formula": "Ba2ZrS4", "space_group": "I4/mmm", "property": "point defect", "of": {"defect": "K on Ba's site"}, "method": {"name": "HSE06 supercell at one k-point, with the atoms held where r²SCAN+rVV10 left them after a search in PBEsol, and corrected for its size", "program": "VASP 6.6.1, with our DFT code for the band gap and the permittivities, and pydefect 0.10.1 for the correction", "known_error": "Only two deep acceptors' levels were checked, which were 0.06 and 0.13 eV deeper than measured; it binds localised holes less deeply than our study in r²SCAN, by up to 2 eV in the widest gaps."}, "notes": ["Charges from +1 to −1 were calculated, in a supercell of 56 atoms whose images lie 9.9 Å apart. There, at one mean-value k-point, away from Γ, VASP relaxed ten defect structures with PBEsol, and then, with r²SCAN+rVV10, the best at each charge that the defect held. A relaxation stops, often at its first step in the second functional, once it is predicted to gain under 4 meV more in the first or 8 meV in the second, and that gain is counted. One that runs out of steps may have up to 50 meV left. The size correction (after Kumagai and Oba) uses a static permittivity of 17 to 47 by axis.", "This K has no valence electron left to give once the defect's charge is −1, so at +1 the further holes are on the host's atoms. Only the nearest neighbours are listed, so longer bonds may be left out."], "caution": "Some of these results are doubtful; see the notes after them.", "values": {"host_band_gap_eV": 1.36, "stable_charges": [1, -1], "transition_levels": [{"charges": "+1/-1", "above_valence_band_eV": 0.7, "below_conduction_band_eV": 0.66}]}, "structure": {"cell": {"a": 4.959, "c": 15.761}, "sites": [["Ba", "4e", 0, 0, 0.3582], ["Zr", "2a", 0, 0, 0], ["S", "4c", 0, 0.5, 0], ["S", "4e", 0, 0, 0.1636]], "relaxed_in": "r²SCAN+rVV10", "starting_structure": "a calculated one from the Materials Project"}, "ground_state": {"method": "r²SCAN+rVV10", "program": "our DFT code", "energy_above_hull_meV_per_atom": 0, "magnetic_order": "none"}, "notes_on_the_results": {"notes": ["The perfect crystal gains by a distortion that a defect or a carrier set off in another calculation, so it is probably unstable at 0 K, and these numbers are for the undistorted form.", "VASP then ran HSE06 on three of the defect's structures and on the perfect cell, with the atoms held. Those are the states that were stable in r²SCAN or might become so, and the hybrid hasn't tested any other charge. The valence-band top is the perfect cell's highest level, moved by r²SCAN's step from its k-point to the true top, and the gap of 1.4 eV is HSE06's by our DFT code.", "As the Fermi level rises through the gap, the defect's charge goes from +1 to −1. (+1/−1) lies 0.70 eV above the valence-band top and 0.66 eV below the conduction-band bottom. It takes more than one electron at once (negative U), and there the charge 0 lies 0.63 eV higher.", "Counting from the valence-band top, the study from r²SCAN+rVV10's energies, in the same gap, has (+1/−1) at 0.56 eV. Not all of that study's levels are settled.", "At a charge of −1, it has 9 S at 3.07 to 3.68 Å, where Ba had 9 S at 3.07 to 3.52 Å. At a charge of +1, it has 9 S at 3.29 to 3.71 Å, where Ba had 9 S at 3.07 to 3.52 Å, and one S atom has moved 1.2 Å off its site, and two S have formed a bond of 2.10 Å.", "The remaining notes are on the crystal's structure and ground state.", "At its size, the gap in r²SCAN+rVV10 is typically 20 to 40% too narrow, by our tests, and can be under half the real one."]}, "run_times": {"this_property": ["Our DFT code, r²SCAN single point, 2 runs (7 atoms): 6 s (75 k-points) and 11 s (243 k-points) on 4 vCPUs (AMD EPYC).", "Our DFT code, r²SCAN single point with band energies, 3 runs (7 atoms, 147 k-points): from 7 s (bands at 4 k-points) to 12 s (bands at 66 k-points) on 4 vCPUs (AMD EPYC), summing to 28 s.", "Our DFT code, HSE06 single point with band energies (7 atoms, 72 k-points, bands at 1 k-point): 32 s on 16 vCPUs (AMD EPYC).", "Our DFT code, r²SCAN DFPT Γ-point phonons, permittivity and Born charges with their ground state (7 atoms, 147 k-points, 1,176-point k-mesh for the density and further k-points of its own for the field's response): 52 s on 16 vCPUs (AMD EPYC).", "Our DFT code, r²SCAN DFPT Γ-point phonons with their ground state (7 atoms, 512 k-points): 44 s on 16 vCPUs (AMD EPYC).", "pydefect, finite-size charge corrections, 21 runs: 2 to 5 s each on 4 vCPUs (AMD EPYC), summing to 59 s.", "Its runs, timed or not, include those on the perfect crystal, and the semilocal search for the defect's structures."]}}